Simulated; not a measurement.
{"formula": "Tl2B12H12", "space_group": "Fm-3", "property": "refractive index and optical absorption", "method": {"name": "r²SCAN with spin–orbit coupling, by independent particles, with the shift that would give HSE06's gap without the coupling, and without excitons, local fields or phonons", "program": "dft", "known_error": "In our tests it missed 15 measured gaps of compounds of Tl, Pb or Bi by 0.4 eV on average, mostly too low, and eight refractive indices were 4% too high."}, "notes": ["Each transition is smeared by 0.1 eV, which limits how well an onset is placed.", "The remaining notes are on the crystal's structure and ground state.", "The gap in r²SCAN is typically 20 to 30% too narrow, by our tests.", "With spin–orbit coupling a gap in r²SCAN is usually too narrow, so it needn't be nearer the real one than the gap without."], "structure": {"cell": {"a": 10.707}, "sites": [["Tl", "8c", 0.25, 0.25, 0.25], ["B", "48h", 0, 0.0825, 0.1344], ["H", "48h", 0, 0.1399, 0.2306]], "relaxed_in": "r²SCAN", "starting_structure": "a calculated one from the Materials Project"}, "values": {"refractive_index_at_long_wavelengths": 1.88, "electronic_permittivity": 3.54, "refractive_index_at_589_nm": 1.93, "abbe_number": 27, "onset_of_direct_absorption_at_1_per_μm_eV": 5.06, "onset_above_band_gap_eV": 0.41, "onset_of_direct_absorption_at_10_per_μm_eV": 5.16, "direct_absorption_at_589_nm_per_μm": 0, "efficiency_of_an_ideal_solar_cell_0.5_μm_thick_by_direct_absorption_percent": 0.0}, "ground_state": {"method": "r²SCAN", "program": "dft", "energy_above_hull_meV_per_atom": 0, "magnetic_order": "none"}, "notes_on_the_results": {"notes": ["Every transition is moved up by 0.55 eV, which without the coupling would make the least direct gap 5.75 eV, as in HSE06. The coupling narrows r²SCAN's least direct gap by 0.69 eV, to 4.51 eV, which the shift makes 5.06 eV. It narrows r²SCAN's band gap by 0.67 eV, and the same change turns the 5.32 eV in HSE06 into 4.66 eV.", "Up to 12 eV, the mean ε₂, smoothed, has peaks of 3.3 at 5.7 eV, 5.0 at 6.9 eV, 6.7 at 8.4 eV and 4.9 at 10.1 eV.", "Without the coupling, by the same functional and shift, absorption would reach 1 per μm at 5.79 eV, which is 0.47 eV above its band gap of 5.32 eV; the index at 589 nm would be 1.91; the Abbe number would be 29.6; a film's efficiency would be 0.0%."]}, "run_times": {"this_property": ["r²SCAN single point (26 atoms, 5×5×5 k-mesh): 8 s on 4 vCPUs (AMD EPYC).", "HSE06 single point with band energies (26 atoms, 16 k-points, bands at 1 k-point): 9 s on 16 vCPUs (AMD EPYC).", "r²SCAN+SOC single point with band energies (26 atoms, 3×3×3 k-mesh, with a search for the band edges over many further k-points): 9 s on 16 vCPUs (AMD EPYC).", "r²SCAN+SOC single point with independent-particle optics (26 atoms, 4×4×4 k-mesh, 20×20×20 k-mesh for the optics, 140 empty bands): 13 min on 32 vCPUs (AMD EPYC).", "r²SCAN single point with independent-particle optics (26 atoms, 4×4×4 k-mesh, 20×20×20 k-mesh for the optics, 70 empty bands): 1.8 min on 16 vCPUs (AMD EPYC).", "r²SCAN single point with independent-particle optics (26 atoms, 4×4×4 k-mesh, 70 empty bands): 54 s on 4 vCPUs (AMD EPYC).", "Together these used 7.6 vCPU-hours."]}}